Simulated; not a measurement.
{"formula": "LaPtZn2Ga", "space_group": "Imm2", "property": "Bader charges", "method": {"name": "r²SCAN, with Bader's analysis of the density", "program": "our DFT code", "known_error": "In our tests on over 100 crystals, our DFT code's and VASP's mean charges of an element differed by 0.01 e in the median, and by about 0.3 e at most, in perchlorates, where our DFT code's match a calculation with all the electrons."}, "notes": ["Sites are numbered by element in the order of the structure's list, and are given only where an element's atoms differ by 0.05 e or more.", "A Bader charge is not an oxidation state: in a salt it's usually smaller, and in an alloy it also counts how the atoms share the space.", "Our own script averages the atoms' charges, and gives any maximum of the density on a bond between two like atoms of a non-metal or metalloid to those atoms.", "Electrons between the atoms, as in an electride, count as an atom's unless the density has a maximum there.", "The values leave out spin–orbit coupling."], "structure": {"cell": {"a": 4.265, "b": 4.292, "c": 10.696}, "sites": [["La", "2a", 0, 0, 0], ["Pt", "2a", 0, 0, 0.3838], ["Zn", "2a", 0, 0, 0.6187], ["Zn", "2b", 0, 0.5, 0.2499], ["Ga", "2b", 0, 0.5, 0.7531]], "relaxed_in": "r²SCAN", "starting_structure": "a calculated one from the Alexandria database"}, "values": {"mean_charges_e": {"La": 1.62, "Pt": -1.44, "Zn": -0.11, "Ga": 0.05}, "charges_of_unlike_sites_e": {"Zn1": -0.29, "Zn2": 0.06}, "mean_basin_volumes_Å3": {"La": 22.0, "Pt": 25.6, "Zn": 16.5, "Ga": 17.3}}, "ground_state": {"method": "r²SCAN", "program": "our DFT code", "energy_above_hull_meV_per_atom": 52, "magnetic_order": "none"}, "run_times": {"this_property": ["Our DFT code, r²SCAN single point with Bader charges (5 atoms, 864 k-points): 31 s on 4 vCPUs (AMD EPYC)."]}}